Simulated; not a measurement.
{"formula": "Rb4Ba2SnSb4", "space_group": "Cc", "property": "relaxed structure and formation energy", "method": {"name": "r²SCAN+rVV10", "program": "dft"}, "notes": ["A learned potential took the relaxation's first steps, and DFT finished it. No distortion of lower symmetry was looked for, except any that an order of spins or orbitals brings, so the crystal may be unstable against one.", "The values with spin–orbit coupling rest on a further run, with no atom moved. All the others leave it out.", "The hull is built from a list of measured and predicted phases of these elements, in the same method. Most of those were relaxed by a learned potential and then loosely by DFT, which in a few left the potential's cell as it was.", "A label such as Rb1 counts that element's sites, in the structure's order.", "Our list of phases has no other structure of this formula, so none was compared.", "Without spin–orbit coupling, a narrow gap in r²SCAN+rVV10 of a compound of Sb, Te, Hg or Tl can be too wide as well as too narrow.", "With spin–orbit coupling a gap in r²SCAN+rVV10 is usually too narrow, so it needn't be nearer the real one than the gap without."], "caution": "Some of these results are doubtful; see the notes after them.", "structure": {"cell": {"a": 11.487, "b": 19.724, "c": 8.353, "beta": 93.24}, "sites": [["Rb", "4a", 0, 0.0725, 0], ["Rb", "4a", 0.0188, 0.2612, 0.8357], ["Rb", "4a", 0.084, 0.4264, 0.5643], ["Rb", "4a", 0.2939, 0.3508, 0.0381], ["Ba", "4a", 0.0841, 0.2372, 0.331], ["Ba", "4a", 0.2995, 0.0195, 0.3416], ["Sn", "4a", 0.2956, 0.1651, 0.7186], ["Sb", "4a", 0.0957, 0.0947, 0.5852], ["Sb", "4a", 0.2896, 0.1584, 0.0616], ["Sb", "4a", 0.3016, 0.3008, 0.6128], ["Sb", "4a", 0.5012, 0.096, 0.6329]], "relaxed_in": "r²SCAN+rVV10", "before_relaxation": {"source": "a guess, made by putting other elements into another crystal's structure, and relaxing or resizing it with learned potentials", "space_group": "Cc", "cell": {"a": 11.551, "b": 19.822, "c": 8.452, "beta": 93.31}, "sites": [["Rb", "4a", 0, 0.0728, 0], ["Rb", "4a", 0.0157, 0.2617, 0.8332], ["Rb", "4a", 0.0818, 0.4262, 0.5607], ["Rb", "4a", 0.2929, 0.3515, 0.036], ["Ba", "4a", 0.0861, 0.236, 0.3281], ["Ba", "4a", 0.298, 0.0206, 0.3392], ["Sn", "4a", 0.294, 0.1654, 0.7184], ["Sb", "4a", 0.0952, 0.0946, 0.5871], ["Sb", "4a", 0.2882, 0.1582, 0.0572], ["Sb", "4a", 0.3008, 0.3009, 0.6152], ["Sb", "4a", 0.4987, 0.0963, 0.6342]]}}, "values": {"formation_energy_eV_per_atom": -0.799, "energy_above_hull_meV_per_atom": 0, "cohesive_energy_eV_per_atom": 2.84, "band_gap_eV": 0.61, "gap_is_direct": true, "least_direct_gap_eV": 0.61, "density_g_per_cm3": 4.3, "volume_Å3_per_atom": 42.94, "magnetic_order": "none", "formation_energy_with_spin_orbit_eV_per_atom": -0.801, "band_gap_with_spin_orbit_eV": 0.51, "least_direct_gap_with_spin_orbit_eV": 0.51, "dimensions_of_bonding": 3, "is_polar": true, "nearest_neighbours_Å": {"Sn–Sb": 2.82, "Ba–Sb": 3.52, "Rb–Sb": 3.53}, "neighbours": {"Rb1": "4 Sb at 3.54 to 3.74 Å, 2 Rb at 3.98 and 4.66 Å, 3 Ba (1 at 4.17, 1 at 4.34 and 1 at 4.47 Å) and 1 Sn at 4.61 Å", "Rb2": "6 Sb at 3.71 to 4.08 Å, 1 Sn at 3.87 Å, 4 Rb at 3.92 to 4.12 Å and 2 Ba at 4.19 and 4.35 Å [1 more Sn at 4.45 Å]", "Rb3": "4 Sb (2 at 3.53, 1 at 3.70 and 1 at 3.77 Å), 1 Rb at 4.06 Å and 3 Ba (1 at 4.10, 1 at 4.21 and 1 at 4.25 Å)", "Rb4": "4 Sb at 3.63 to 3.80 Å, 4 Rb (2 at 3.92 to 4.12 and 2 at 4.66 to 4.76 Å), 2 Ba at 4.18 and 4.22 Å and 1 Sn at 4.53 Å", "Ba1": "5 Sb at 3.52 to 3.78 Å, 2 Sn at 3.90 and 4.19 Å and 6 Rb at 4.18 to 4.35 Å [1 more Sb at 4.49 Å]", "Ba2": "6 Sb at 3.52 to 3.96 Å, 1 Sn at 3.78 Å, 4 Rb at 4.10 to 4.47 Å and 2 Ba at 4.25 Å [1 more Sn at 4.27 Å]", "Sn": "4 Sb (1 at 2.82, 2 at 2.85 and 1 at 2.87 Å), 2 Ba at 3.78 and 3.90 Å and 1 Rb at 3.87 Å [2 more Ba at 4.19 to 4.27 Å]", "Sb1 and Sb4": "1 Sn at 2.85 Å, 3 Ba at 3.52 to 3.82 Å and 4 Rb at 3.53 to 4.02 Å", "Sb2": "1 Sn at 2.87 Å, 3 Ba (1 at 3.60, 1 at 3.70 and 1 at 3.96 Å) and 5 Rb at 3.74 to 4.08 Å [1 more Ba at 4.49 Å]", "Sb3": "1 Sn at 2.82 Å, 5 Rb at 3.53 to 3.91 Å and 2 Ba at 3.56 and 3.71 Å"}, "lowest_mixture_of_other_formulas": [{"formula": "Ba5Sb4", "space_group": "Cmce", "share_of_atoms": 0.327, "formation_energy_eV_per_atom": -1.316, "structure_is_from": "the Materials Project"}, {"formula": "Rb2SnSb", "space_group": "Pmc2_1", "share_of_atoms": 0.291, "formation_energy_eV_per_atom": -0.517, "structure_is_by_analogy": true}, {"formula": "Rb8SnSb4", "space_group": "Fd-3m", "share_of_atoms": 0.236, "formation_energy_eV_per_atom": -0.561, "structure_is_by_analogy": true}, {"formula": "RbSb", "space_group": "P2_1/c", "share_of_atoms": 0.145, "formation_energy_eV_per_atom": -0.569, "structure_is_from": "the Materials Project"}], "energy_above_that_mixture_meV_per_atom": -3}, "notes_on_the_results": {"notes": ["With a gap as narrow as this crystal's, r²SCAN+rVV10 can put the wrong valley lowest, as it does in Ge.", "The formation energy is relative to bcc Rb, bcc Ba, grey Sn and rhombohedral Sb.", "The relaxed crystal is itself among the listed phases, one built by analogy with a form of K₄Ba₂SnSb₄.", "No moments survive from a start with parallel spins.", "The band gap is direct, at Γ."], "on_the_method": {"known_error": "On compounds with a large volume per atom in our tests, it missed measured formation enthalpies by 0.06 eV per atom and volumes by 1.7% on average. Its competing phases and elements may have used any of our builds. Put on one zero, their energies agreed within 0.13 meV per atom in nine of ten, but about one magnetic run in fifty ended in another state."}}, "run_times": {"relaxation_and_ground_state": ["The learned potential PET-MAD, first guess at the structure, which DFT may not use (22 atoms): 27 s on 4 vCPUs (Intel Xeon).", "r²SCAN+rVV10 single point (22 atoms, 12 k-points, spin-polarised): 24 s on 16 vCPUs (Intel Xeon).", "r²SCAN+rVV10 single point (22 atoms, 12 k-points): 37 s on 4 vCPUs (Intel Xeon).", "r²SCAN+rVV10 relaxation, 2 runs (22 atoms): 20 s (24 k-points, 6 steps) and 47 s (48 k-points, 2 steps) on 16 vCPUs.", "r²SCAN+rVV10 single point with band energies, 2 runs (22 atoms, 24 k-points): 17 s (bands at 5 k-points) and 33 s (bands at 66 k-points) on 16 vCPUs.", "r²SCAN+rVV10+SOC single point with band energies, 2 runs (22 atoms, 12 k-points): 60 s (bands at 10 k-points) and 1.8 min (with a search for the band edges over many further k-points) on 16 vCPUs (Intel Xeon).", "Together these used 86 vCPU-minutes."]}}